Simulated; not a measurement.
{"molecule": "GeH2(SiH3)", "what": "The cross section and rate for the ionisation of dihydrido(silyl)germanium by electrons, with its polarisability, in the gas", "formula": "H5GeSi", "ligands": {"SiH3": "silyl"}, "about": "Each species is calculated as one molecule in vacuum, in its lowest form found. Molecules are chosen to fill series, and some have never been made.", "series": ["The ions of MH2(SiH3), in the gas", "The ions of GeH2X, in the gas", "The ions of GeHₙ(SiH3), in the gas", "The ions of GeH₃₋ₙ(SiH3)ₙ, in the gas"], "method": {"structure": "The lowest form found of the neutral, a doublet, from starts that the learned potential OrbMol-v2 proposed. It was relaxed in ωB97X-D3(BJ), in PySCF.", "cross_section": "The binary-encounter-Bethe (BEB) model of Kim and Rudd (Phys. Rev. A 50, 3954), a formula with no fitted constant, on the binding and kinetic energies of Hartree–Fock orbitals from PySCF 2.15.1. Those are in def2-TZVP. The level with the largest share (96%) of the orbital that ωB97X-D3(BJ)'s ion lacks is moved to ωB97M-V's vertical ionisation energy, as is any that lies above that, and the others keep Hartree–Fock's energies, which are often too deep. The rates depend strongly on those levels, so they're rougher than the peak. It's the total over all the ions that a collision gives, but leaves out excitation followed by autoionisation. Orbitals of like energies are listed together. Atoms beyond Ne have that basis uncontracted, and SBKJC core potentials, after Huo and Kim (Chem. Phys. Lett. 319, 576). Ionisation from those cores is left out.", "on_G₀W₀'s_levels": "The same sum, on ωB97X-D3(BJ)'s orbitals in that basis, with their binding energies from PySCF's G₀W₀ (density-fitted, by analytic continuation), and with no level moved. Each estimates a band of the photoelectron spectrum, without spin–orbit coupling, though beyond about 20 eV a real band often breaks up into satellites. Levels that DFT puts deeper than 40 eV only keep DFT's energies, and are marked so. A level's make-up is Löwdin's, in the free atoms' orbitals. Each spin has levels of its own, which only roughly stand for the ion's multiplets.", "dipole_and_polarisability": "ωB97M-V without its VV10 term, in PySCF, with all electrons in x2c-TZVPPall and diffuse functions. The polarisability is the electronic part alone, from the dipole in small static fields."}, "checks_against_measurements": ["On 13 measured peak cross sections of main-group molecules (etchants, CO2 and halides of Si, Ga, Ge and Sn), BEB on Hartree–Fock's levels is off by a mean of 1.54 Å² (20.6%), and it misses the limits that were set beforehand (20% in values, 50% in their differences, and 85% of those with the right sign). Its mean signed error is -9.8%, and its largest is 3.71 Å². Its differences between related molecules are 38% off, and 10 of the 11 that are clearly not zero have the right sign. On those 13, BEB on G₀W₀'s levels is off by 22.7%, and misses the limits too. On 7 more (alcohols, oxides of nitrogen and C2H2), which are too few to judge, the two are off by 12.5% and 20.6%, or 16.1% and 19.5% with a rough value for SiMe4.", "The rates, and the cross sections away from the peak, aren't checked.", "On 240 measured photoelectron bands up to 20 eV, of 50 small closed-shell molecules with no metal (matched in order), G₀W₀ is off by a mean of 0.24 eV (1.6%) and at most 1.0 eV, which passes the limit of 3% that was set beforehand. On 58 measured first bands of closed shells, many with heavy atoms, G₀W₀ is off by a mean of 0.15 eV (1.3%) and at most 0.5 eV, which passes the limit of 3% that was set beforehand. Radicals' aren't checked.", "On 16 measured polarisabilities (of hydrides, halides, three metallocenes and OsO4), ωB97M-V is off by a mean of 0.31 Å³ (3.6%), which passes the limit of 6% that was set beforehand, as do its trends. It had no case like this one, so this counts as unchecked."], "vertical_ionisation_energy_eV": {"ωB97M-V": 8.11, "PBE0-D3(BJ)": 8.21, "r²SCAN-D4": 8.34, "B2GP-PLYP-D3(BJ)": 8.13, "CCSD(T)": 8.2}, "Hartree–Fock_orbitals_[binding_eV,kinetic_eV,electrons]": [[8.6, 11.4, 1, "moved to the ionisation energy"], [11.0, 13.5, 1], [11.3, 13.5, 1], [12.6, 14.3, 2], [13.4, 14.2, 2], [13.6, 13.7, 2], [17.8, 10.3, 1], [18.6, 10.0, 1], [20.3, 7.7, 1], [21.0, 7.4, 1]], "BEB_cross_section_Å²": {"10 eV": 0.356, "12 eV": 0.821, "15 eV": 2.19, "20 eV": 4.5, "30 eV": 7.44, "50 eV": 9.03, "70 eV": 8.92, "100 eV": 8.16, "200 eV": 5.91, "500 eV": 3.23, "1000 eV": 1.9}, "its_peak": {"eV": 56, "Å²": 9.08}, "BEB_rate_coefficient_for_Maxwellian_electrons_m³_per_s": {"kT = 2 eV": {"value": 4.8e-16, "with_the_methods'_highest_and_lowest_ionisation_energies": [4.3e-16, 4.8e-16]}, "kT = 3 eV": {"value": 3.1e-15, "with_the_methods'_highest_and_lowest_ionisation_energies": [2.9e-15, 3.1e-15]}, "kT = 5 eV": {"value": 1.7e-14, "with_the_methods'_highest_and_lowest_ionisation_energies": [1.7e-14, 1.7e-14]}, "kT = 10 eV": {"value": 7.7e-14, "with_the_methods'_highest_and_lowest_ionisation_energies": [7.6e-14, 7.7e-14]}}, "on_G₀W₀'s_levels": {"G₀W₀_levels_[binding_eV,kinetic_eV,electrons,make-up]": [[8.3, 11.6, 1, "80% Ge 4p"], [10.8, 13.5, 1, "37% Ge 4p, 31% Si 3p"], [11.1, 13.6, 1, "37% Ge 4p, 29% Si 3p"], [12.2, 14.7, 2, "62% H 1s, 28% Ge 4p"], [12.8, 14.2, 2, "56% H 1s, 38% Si 3p"], [13.0, 13.5, 2, "54% H 1s, 30% Si 3p"], [16.7, 10.2, 1, "43% H 1s, 29% Ge 4s"], [17.2, 10.1, 1, "43% H 1s, 22% Ge 4s"], [18.6, 7.5, 1, "37% Si 3s, 32% H 1s"], [18.9, 7.4, 1, "37% Ge 4s, 29% H 1s"]], "BEB_cross_section_Å²": {"10 eV": 0.304, "12 eV": 0.805, "15 eV": 2.4, "20 eV": 4.95, "30 eV": 8.06, "50 eV": 9.65, "70 eV": 9.48, "100 eV": 8.63, "200 eV": 6.21, "500 eV": 3.38, "1000 eV": 1.98}, "its_peak": {"eV": 55, "Å²": 9.68}, "BEB_rate_coefficient_for_Maxwellian_electrons_m³_per_s": {"kT = 2 eV": 4.8e-16, "kT = 3 eV": 3.3e-15, "kT = 5 eV": 1.8e-14, "kT = 10 eV": 8.3e-14}, "agreement": "Its first level, at 8.29 eV, is 2% above ωB97M-V's vertical ionisation energy. Its peak is 7% above that on Hartree–Fock's levels, and its rate at kT = 3 eV is 5% above theirs."}, "in_ωB97M-V": {"dipole_moment_D": 0.21, "mean_polarisability_Å³": 10.2}, "atoms_in_ωB97X-D3(BJ)_Å": "Ge 0.000 0.000 0.000; H -0.748 -1.182 0.640; H -0.283 1.277 0.810; Si 2.285 -0.404 -0.409; H 3.049 -0.626 0.846; H 2.415 -1.608 -1.265; H 2.859 0.765 -1.117", "run_times": ["ωB97X-D3(BJ) relaxations of a neutral species, with its vibrations, and its single points in four functionals and with spin–orbit coupling, and its ions at that structure, its Hartree–Fock orbitals and its dipole in small fields, in PySCF (7 atoms): 218 s on 4 vCPUs (AMD EPYC).", "ωB97X-D3(BJ) single points of a neutral and its cation, with the neutral's Hartree–Fock orbitals and G0W0 levels, in PySCF (7 atoms): 42 s on 4 vCPUs (Intel Xeon)."]}